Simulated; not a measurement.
{"formula": "La2Rh2PtSi3", "space_group": "Amm2", "property": "band gap", "method": {"name": "HSE06, without phonons or spin–orbit coupling", "program": "dft", "known_error": "In our tests HSE06 closed several narrow gaps, of up to 0.3 eV, and an optical one of 0.75 eV. A zero can also be false where the real crystal has a lower symmetry."}, "structure": {"cell": {"a": 4.166, "b": 4.196, "c": 17.469}, "sites": [["La", "2a", 0, 0, 0], ["La", "2b", 0.5, 0, 0.2059], ["Rh", "2a", 0, 0, 0.3541], ["Rh", "2b", 0.5, 0, 0.8542], ["Pt", "2a", 0, 0, 0.642], ["Si", "2a", 0, 0, 0.7832], ["Si", "2b", 0.5, 0, 0.4242], ["Si", "2b", 0.5, 0, 0.5655]], "relaxed_in": "r²SCAN", "starting_structure": "a guess, made by putting other elements into another crystal's structure, and relaxing or resizing it with learned potentials"}, "values": {"band_gap_eV": 0.0, "band_gap_with_spin_orbit_eV": null}, "ground_state": {"method": "r²SCAN", "program": "dft", "energy_above_hull_meV_per_atom": 0, "band_gap_eV": 0.0, "band_gap_with_spin_orbit_eV": 0.0, "magnetic_order": "none"}, "notes_on_the_results": {"notes": ["HSE06 with spin–orbit coupling wasn't run, since so plain a metal would have no gap with it either."]}, "run_times": {"this_property": ["HSE06 single point with band energies (8 atoms, 100 k-points, bands at 10 k-points): 3.0 min on 16 vCPUs (AMD EPYC)."]}}